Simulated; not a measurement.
{"formula": "Pt6Zn3Ga", "space_group": "P2_1/m", "property": "orbital make-up of the electronic states", "method": {"name": "r²SCAN, with Löwdin's projections of the states", "program": "our DFT code", "known_error": "In our tests on 61 crystals, our DFT code and VASP agreed within 0.05 eV on a centre and 1 point on a share nine times in ten, but another choice of orbitals often changes a share by 10 to 60% of itself, and typically moves a centre by 0.1 eV, or by 0.3 for an early metal's d and 0.7 for a metal's p."}, "notes": ["Our DFT code projects the states on free atoms' orbitals, made orthogonal by Löwdin's method, and our own script averages over energy, so counts and shares are approximate.", "A shell's centre is the mean energy of the middle 80% of its filled states, over all its element's atoms, and its marks are the means around their 10% and 90% points. Its count includes its share of the bonds, so a formally empty shell has one too.", "In our tests against measurement (in arXiv:1505.05245 and arXiv:2007.11150), r²SCAN put the d states of Zn and Cd 1.6 to 3.2 eV too high.", "Energies are from the Fermi level, and states are counted down to −12 eV, or −17 for Zn 3d, Ga 4s and Ga 4p. A shell may have gaps between its marks, so its centre is a mean and needn't be a level. Weight in a distant band can pull a mark far out, and the centre too.", "Densities of states are of both spins, and are converged to about 5%, except beside narrow peaks and in dips. Those at the Fermi level are averaged over about 0.1 eV, so beside a steep edge they take in its tail.", "The rest of the states lies in shells that aren't named, such as most elements' outer s, or in no orbital, as between the atoms. Most metals' empty p shells aren't projected on, so their neighbours' counts and shares take in part of that weight.", "These states are calculated without spin–orbit coupling, which would split Pt 5d."], "values": {"filled_shells": {"Pt 5d": {"electrons_per_atom": 9.2, "centre_eV": -3.35, "lower_mark_eV": -6.0, "upper_mark_eV": -1.2}, "Zn 3d": {"electrons_per_atom": 10.0, "centre_eV": -7.33, "lower_mark_eV": -7.8, "upper_mark_eV": -6.2}, "Ga 4s": {"electrons_per_atom": 1.2, "centre_eV": -7.47, "lower_mark_eV": -10.2, "upper_mark_eV": -1.6}, "Ga 4p": {"electrons_per_atom": 2.2, "centre_eV": -4.83, "lower_mark_eV": -8.4, "upper_mark_eV": -1.3}}, "states_at_the_fermi_level_per_eV_per_atom": 0.35, "mean_states_per_eV_per_atom_in_ranges_from_the_fermi_level": {"−1.5 to 0 eV": 0.65, "−0.3 to 0 eV": 0.39, "0 to 0.3 eV": 0.31, "0 to 1.5 eV": 0.27}, "shares_at_the_fermi_level_percent": {"Pt 5d": 65, "Ga 4p": 6, "Ga 4s": 2, "Zn 3d": 1, "the rest": 26}, "states_at_the_fermi_level_per_eV_per_atom_of_its_element": {"Pt 5d": 0.38, "Zn 3d": 0.01, "Ga 4s": 0.063, "Ga 4p": 0.22}}, "structure": {"cell": {"a": 8.386, "b": 3.972, "c": 8.793, "beta": 94.95}, "sites": [["Pt", "2e", 0.0373, 0.25, 0.3988], ["Pt", "2e", 0.2393, 0.25, 0.9979], ["Pt", "2e", 0.3415, 0.25, 0.3038], ["Pt", "2e", 0.4406, 0.25, 0.6035], ["Pt", "2e", 0.6381, 0.25, 0.1824], ["Pt", "2e", 0.8704, 0.25, 0.805], ["Zn", "2e", 0.1564, 0.25, 0.6981], ["Zn", "2e", 0.7478, 0.25, 0.5058], ["Zn", "2e", 0.945, 0.25, 0.1038], ["Ga", "2e", 0.57, 0.25, 0.8849]], "relaxed_in": "r²SCAN", "starting_structure": "a calculated one from the Alexandria database"}, "ground_state": {"method": "r²SCAN", "program": "our DFT code", "energy_above_hull_meV_per_atom": 45, "magnetic_order": "none"}, "notes_on_the_results": {"notes": ["Within 1.5 eV of the Fermi level the density of states, per eV and atom and averaged over about 0.1 eV, is highest (1.13) at the lower end of that range. Within 1.5 eV of the Fermi level it is lowest (0.22) at +0.60 eV."]}, "run_times": {"this_property": ["Our DFT code, r²SCAN single point with density of states (20 atoms, 180 k-points, 1,088-point k-mesh for the density of states): 1.7 min on 16 vCPUs (Intel Xeon)."]}}